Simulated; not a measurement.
{"formula": "SrSn2Se4", "space_group": "I222", "property": "Bader charges", "method": {"name": "r²SCAN+rVV10, with Bader's analysis of the density", "program": "our DFT code", "known_error": "In our tests on over 100 crystals, our DFT code's and VASP's mean charges of an element differed by 0.01 e in the median, and by about 0.3 e at most, in perchlorates, where our DFT code's match a calculation with all the electrons."}, "notes": ["Sites are numbered by element in the order of the structure's list, and are given only where an element's atoms differ by 0.05 e or more.", "A Bader charge is not an oxidation state: in a salt it's usually smaller, and in an alloy it also counts how the atoms share the space.", "Our own script averages the atoms' charges, and gives any maximum of the density on a bond between two like atoms of a non-metal or metalloid to those atoms.", "The values leave out spin–orbit coupling.", "The remaining notes are on the crystal's structure and ground state.", "The gap in r²SCAN+rVV10 is typically 20 to 30% too narrow, by our tests."], "structure": {"cell": {"a": 7.185, "b": 7.503, "c": 7.637}, "sites": [["Sr", "2a", 0, 0, 0], ["Sn", "2c", 0, 0, 0.5], ["Sn", "2d", 0, 0.5, 0], ["Se", "8k", 0.2069, 0.1957, 0.6905]], "relaxed_in": "r²SCAN+rVV10", "starting_structure": "a calculated one from the Alexandria database"}, "values": {"mean_charges_e": {"Sr": 1.54, "Sn": 1.06, "Se": -0.91}, "charges_of_unlike_sites_e": {"Sn1": 1.22, "Sn2": 0.9}, "mean_basin_volumes_Å3": {"Sr": 19.8, "Sn": 22.0, "Se": 35.0}}, "ground_state": {"method": "r²SCAN+rVV10", "program": "our DFT code", "energy_above_hull_meV_per_atom": 116, "magnetic_order": "none"}, "notes_on_the_results": {"notes": ["The remaining notes are on the crystal's structure and ground state.", "The crystal's relaxation began in space group C2 with 7 atoms in the primitive cell, and ended within 0.03 Å of the higher symmetry of space group I222.", "Another structure of this formula, in space group Fdd2, lies 69 meV per atom below the crystal."]}, "run_times": {"this_property": ["Our DFT code, r²SCAN+rVV10 single point with Bader charges (7 atoms, 192 k-points): 23 s on 4 vCPUs (AMD EPYC)."]}}